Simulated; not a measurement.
{"formula": "Sr2Ca2Sb2S", "space_group": "I4/mmm", "property": "spin–orbit splittings at the band edges", "method": {"name": "r²SCAN with spin–orbit coupling", "program": "dft", "known_error": "In our tests on 11 semiconductors with no atom heavier than tellurium, r²SCAN's split-off energies were typically 5% under the measured ones (in Carrier and Wei, arXiv:cond-mat/0403409), while its gaps are usually too narrow, and its spin splittings have had only one test against measurement (Sakano et al., arXiv:1205.3005)."}, "notes": ["The bands, and so the gap, were made self-consistent with spin–orbit coupling, with no atom moved.", "The crystal has an inversion, which with time reversal keeps every level twofold, so no band's spins are split.", "Coordinates of k are in the reciprocal axes of the conventional cell.", "The remaining notes are on the crystal's structure and ground state.", "Without spin–orbit coupling, a narrow gap in r²SCAN+rVV10 of a compound of Sb, Te, Hg or Tl can be too wide as well as too narrow.", "With spin–orbit coupling a gap in r²SCAN+rVV10 is usually too narrow, so it needn't be nearer the real one than the gap without."], "values": {"r²SCAN_gap_without_the_coupling_eV": 1.17, "r²SCAN_gap_with_the_coupling_eV": 1.04, "valence_top_at": "Γ", "conduction_bottom_at": "zone-boundary point k = (0, 0, 1)", "valence_split_off_energy_eV": 0.53, "valence_spin_splitting_meV": 0, "valence_spin_splitting_coefficient_α_eV_Å": 0, "conduction_spin_splitting_meV": 0, "conduction_spin_splitting_coefficient_α_eV_Å": 0}, "structure": {"cell": {"a": 5.161, "c": 17.11}, "sites": [["Sr", "4e", 0, 0, 0.1751], ["Ca", "4c", 0, 0.5, 0], ["Sb", "4e", 0, 0, 0.3691], ["S", "2a", 0, 0, 0]], "relaxed_in": "r²SCAN+rVV10", "starting_structure": "a calculated one from the Alexandria database"}, "ground_state": {"method": "r²SCAN+rVV10", "program": "dft", "energy_above_hull_meV_per_atom": 22, "magnetic_order": "none"}, "notes_on_the_results": {"notes": ["Without the coupling, the valence edge at Γ has three levels within 163 meV. With it, the second pair of levels there lies 123 meV lower than the first, and the third 603 meV lower. That fits one threefold level which the crystal field has split, with a split-off energy of 526 meV, though the levels' orbitals weren't examined.", "Without the coupling, the conduction edge isn't a threefold level that lies clear of the other bands, so it gets no split-off energy."]}, "run_times": {"this_property": ["r²SCAN single point, 2 runs (7 atoms): 6 s (75 k-points) and 9 s (147 k-points) on 4 vCPUs (AMD EPYC).", "r²SCAN single point with band energies, 2 runs (7 atoms, 75 k-points): 7 s (bands at 13 k-points) and 12 s (bands at 50 k-points) on 4 vCPUs (AMD EPYC).", "r²SCAN+SOC single point with band energies (7 atoms, 75 k-points, with a search for the band edges over many further k-points): 16 s on 16 vCPUs (AMD EPYC).", "Together these used 6.5 vCPU-minutes."]}}